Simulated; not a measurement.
{"material": "amorphous Ta₅₄Nb₂₁Zr₁₅Hf₁₀ oxide", "nominal_atomic_percent": {"Hf": 2.96, "Nb": 6.22, "O": 70.37, "Ta": 16.0, "Zr": 4.44}, "how_its_cells_were_made": "The learned potential PET-MAD-S 1.6 cooled 6 melts of about 99 atoms (starting temperature 3800 to 4400 K) at 84 to 96 K/ps, with its pressure corrected to DFT's, to 45% of their starting temperature, and then to 300 K in a few ps. VASP, in r²SCAN+rVV10 without spin, then relaxed each glass's atoms and volume at 0 K. Springs kept the hot anions from pairing. So fast a quench leaves more disorder than a real glass has, and the composition may really crystallise or unmix.", "cell": "Number 5 of 6. One cell's values scatter about the glass's.", "atoms_in_the_cell": {"Hf": 3, "Nb": 7, "O": 69, "Ta": 15, "Zr": 4}, "structure": {"method": "A learned potential's quench, last relaxed in r²SCAN+rVV10 by our DFT code.", "cubic_cell_side_angstrom": 10.924, "positions_angstrom": {"Hf": [[8.5, 8.71, 1.47], [3.82, 3.18, 0.06], [1.13, 1.37, 5.84]], "Nb": [[10.89, 10.33, 3.4], [2.47, 4.47, 4.82], [5.21, 8.36, 1.05], [9.27, 0.09, 6.61], [1.26, 10.47, 9.15], [6.98, 10.34, 3.86], [8.74, 0.78, 10.18]], "O": [[8.8, 10.03, 3.13], [3.33, 5.87, 3.75], [1.86, 9.61, 2.37], [10.24, 0.56, 4.76], [0.04, 8.78, 4.48], [2.19, 1.15, 7.7], [8.52, 0.34, 8.23], [3.81, 3.56, 3.55], [2.78, 8.18, 5.05], [3.06, 2.34, 5.61], [0.94, 9.08, 10.33], [8.99, 9.01, 6.72], [10.23, 7.31, 8.94], [6.06, 3.23, 4.9], [1.65, 4.2, 6.76], [4.46, 1.97, 9.38], [9.45, 6.33, 5.38], [5.9, 7.56, 8.55], [10.75, 0.6, 9.63], [7.76, 0.09, 5.49], [10.13, 4.82, 7.93], [3.83, 4.66, 9.57], [5.02, 7.31, 2.62], [2.99, 4.96, 1.01], [10.27, 2.09, 6.68], [4.23, 3.53, 7.43], [9.12, 4.28, 4.19], [5.34, 3.8, 1.03], [8.0, 6.43, 7.95], [0.92, 6.55, 0.08], [2.67, 0.11, 10.27], [1.64, 10.65, 4.84], [3.43, 0.92, 3.36], [8.43, 2.63, 9.26], [10.49, 9.16, 1.69], [10.7, 4.32, 2.25], [1.6, 5.35, 9.06], [8.15, 3.96, 6.55], [6.21, 6.12, 5.43], [6.73, 0.62, 10.41], [8.73, 5.43, 10.1], [0.73, 6.92, 2.57], [6.67, 9.39, 1.97], [9.43, 1.81, 0.75], [0.25, 10.45, 7.07], [3.57, 5.75, 6.1], [6.06, 0.95, 3.4], [5.0, 9.17, 10.08], [0.87, 3.01, 4.67], [3.07, 7.81, 0.7], [3.38, 7.0, 8.67], [0.58, 0.96, 2.26], [4.62, 10.75, 8.32], [7.18, 7.66, 0.25], [10.9, 3.82, 10.56], [4.36, 1.41, 0.87], [5.03, 6.5, 0.01], [0.5, 7.48, 6.74], [5.04, 0.95, 6.02], [0.8, 5.41, 4.67], [8.78, 9.99, 10.84], [2.42, 9.31, 7.74], [4.82, 8.49, 6.52], [5.96, 8.98, 4.42], [1.99, 2.45, 0.85], [4.33, 10.02, 1.24], [9.0, 6.95, 2.49], [6.67, 5.05, 3.02], [6.46, 4.68, 9.09]], "Ta": [[6.79, 6.48, 9.67], [3.08, 5.0, 7.76], [0.08, 2.82, 1.18], [4.0, 1.62, 7.47], [1.39, 8.94, 5.93], [10.67, 5.65, 9.69], [4.66, 1.91, 4.37], [1.18, 8.21, 1.27], [4.3, 8.73, 8.21], [2.91, 6.19, 10.49], [10.23, 5.88, 3.4], [7.19, 4.68, 4.77], [4.92, 0.23, 10.35], [8.19, 4.22, 8.45], [9.5, 7.29, 7.07]], "Zr": [[4.64, 7.34, 4.82], [4.78, 5.16, 2.31], [10.34, 4.0, 5.93], [2.63, 0.5, 1.65]]}}, "density": {"method": "The volume that VASP's r²SCAN+rVV10 gave after the learned potential's quench.", "known_error": "It was 4% from the measured density (root mean square) in 45 oxide glasses and dense films.", "g_per_cm3": 6.84}, "thermal_conductivity": {"method": "Calculated by the harmonic theory of Allen and Feldman, in r²SCAN+rVV10 without spin, by our plane-wave PAW DFT code. That relaxed the cell's atoms again at its volume, to 0.003 eV/Å, and found its force constants by perturbation theory, at 500 eV and Γ. They were interpolated to 4×4×4 wavevectors, with the long-ranged forces of the Born charges. A mode's diffusivity sums its couplings to the others by the heat flux, and we gave that sum's delta function a Gaussian's standard deviation of 1.1 meV, which is four spacings of the lower half of the modes. The modes have Bose–Einstein statistics, and the structure is frozen at every temperature. Anharmonicity, the long free paths of sound waves, any electrons' heat and a film's interfaces are left out.", "known_error": "It usually reads low, and it failed its check on films. For about 55 bulk oxide glasses at room temperature, it gave a median 0.8 of the measured value, and 0.65 to 1.1 for eight in ten. About a quarter of those were measured as diffusivities, which we multiplied by our own heat capacities. For 19 oxide and nitride films the median was 0.8 too, but that range was 0.5 to 1.6, and it predicted the changes between one laboratory's films no better than assuming none. In–Zn and In–Ga–Zn oxides read 0.45 to 0.75, and no oxide of Hf or Zr could be checked. Other temperatures are nearly unchecked, and the cold values can be much lower still, as Si₃N₄'s was at 100 K.", "cautions": ["Some of these results are doubtful; see the notes after them."], "at_300_k_w_per_m_k": 0.793, "along_x_y_and_z_at_300_k_w_per_m_k": [0.775, 0.811, 0.795], "by_temperature_w_per_m_k": {"100 K": 0.386, "150 K": 0.54, "200 K": 0.653, "250 K": 0.734, "300 K": 0.793, "400 K": 0.87, "500 K": 0.913, "600 K": 0.94}, "notes_on_the_results": {"cautions": ["In this cell, some interpolated modes away from Γ are imaginary, and are left out."]}}, "dielectric_response": {"method": "Perturbation theory in r²SCAN+rVV10 by our DFT code, on a shifted 2×2×2 mesh, with the ions' part from the harmonic modes at Γ. One soft mode can dominate that part in a cell.", "known_error": "These weren't themselves checked against measurements. In 356 oxide cells both constants were a median 2% above those of a method in VASP, whose static constant erred by about 25% against measured oxides. That one was 1.6 to 1.8 times too high for five of nine films with much La or Zr, and only 0.4 to 0.6 of the four highest measured constants, those of Nb₂O₅, SrTa₂O₆, LaLuO₃ and a bismuth borate.", "electronic_dielectric_constant": 4.63, "static_dielectric_constant": 25.9, "mean_born_charges_e": {"Hf": 4.99, "Nb": 6.35, "O": -2.53, "Ta": 6.17, "Zr": 5.59}}, "run_times": ["r²SCAN+rVV10 relaxation, perturbation theory with a field and Allen–Feldman sums in our DFT code (98 atoms): 578 s on 16 vCPUs (AMD EPYC)."]}